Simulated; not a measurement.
{"formula": "La3N2Se", "space_group": "P-3m1", "property": "relaxed structure and formation energy", "method": {"name": "r²SCAN", "program": "dft", "known_error": "On compounds other than oxides and halides in our tests, it missed measured formation enthalpies by 0.06 eV per atom and volumes by 1.6% on average. Its competing phases and elements may have used one too. Put on one zero, their energies agreed within 0.13 meV per atom in nine of ten, but about one magnetic run in fifty ended in another state."}, "notes": ["A learned potential took the relaxation's first steps, and DFT finished it. No distortion of lower symmetry was looked for, except any that an order of spins or orbitals brings, so the crystal may be unstable against one.", "The hull is built from a list of measured and predicted phases of these elements, in the same method. Most of those were relaxed by a learned potential and then loosely by DFT, which in a few left the potential's cell as it was.", "The states at the Fermi level are averaged over about 0.1 eV.", "A label such as La1 counts that element's sites, in the structure's order.", "The formation energy is relative to double hcp La, N₂ molecules and trigonal Se.", "Our list of phases has no other structure of this formula, so none was compared."], "structure": {"cell": {"a": 3.858, "c": 10.005}, "sites": [["La", "1a", 0, 0, 0], ["La", "2d", "1/3", "2/3", 0.2892], ["N", "2d", "1/3", "2/3", 0.8409], ["Se", "1b", 0, 0, 0.5]], "relaxed_in": "r²SCAN", "before_relaxation": {"source": "a calculated one from the Open Quantum Materials Database", "space_group": "P-3m1", "cell": {"a": 3.839, "c": 9.984}, "sites": [["La", "1a", 0, 0, 0], ["La", "2d", "1/3", "2/3", 0.2888], ["N", "2d", "1/3", "2/3", 0.8421], ["Se", "1b", 0, 0, 0.5]]}}, "values": {"formation_energy_eV_per_atom": -1.777, "energy_above_hull_meV_per_atom": 0, "cohesive_energy_eV_per_atom": 5.76, "band_gap_eV": 0.0, "states_at_fermi_level_per_eV_per_atom": 0.23, "unenhanced_sommerfeld_coefficient_mJ_per_K2_per_mol_of_atoms": 0.53, "density_g_per_cm3": 6.74, "volume_Å3_per_atom": 21.49, "magnetic_order": "none", "dimensions_of_bonding": 3, "is_polar": false, "nearest_neighbours_Å": {"La–N": 2.58, "La–Se": 3.07}, "neighbours": {"La1": "6 N at 2.74 Å and 12 La (6 at 3.65 and 6 at 3.86 Å) [LaN₆ octahedron]", "La2": "3 N at 2.58 Å, 3 Se at 3.07 Å and 9 La (3 at 3.65 and 6 at 3.86 Å) [LaN₃Se₃ octahedron, angles 78 to 97°]", "N": "6 La (3 at 2.58 and 3 at 2.74 Å)", "Se": "6 La at 3.07 Å"}, "lowest_mixture_of_other_formulas": [{"formula": "LaN", "space_group": "I4mm", "share_of_atoms": 0.667, "formation_energy_eV_per_atom": -1.531, "structure_is_from": "our own calculations"}, {"formula": "LaSe", "space_group": "Fm-3m", "share_of_atoms": 0.333, "formation_energy_eV_per_atom": -2.256, "structure_is_from": "the Materials Project"}], "energy_above_that_mixture_meV_per_atom": -5}, "notes_on_the_results": {"notes": ["Through its 6 N, La1 shares edges with 12 La, and corners with 6 La (La–N–La 175°). Through its 3 N and 3 Se, La2 shares edges with 12 La, and corners with 6 La (La–N/Se–La 175 to 180°).", "The LaN in the mixture lies 12 meV per atom below a measured form, which is in space group Fm-3m (COD 1537959).", "The relaxed crystal is itself among the listed phases, one from OQMD.", "No lower state came from starting with parallel or opposed spins."]}, "run_times": {"relaxation_and_ground_state": ["The learned potential PET-MAD, first guess at the structure, which DFT may not use (6 atoms): 10 s on 4 vCPUs (AMD EPYC).", "r²SCAN single point, 9 runs: from 8 s (6 atoms, 243 k-points, light settings) to 20 s (12 atoms, 162 k-points, spin-polarised, light settings) on 4 vCPUs (AMD EPYC), summing to 1.8 min.", "r²SCAN single point, 2 runs (12 atoms, 200 k-points, spin-polarised, light settings): 10 to 13 s each on 16 vCPUs (AMD EPYC).", "r²SCAN relaxation (6 atoms, 400 k-points, 5 steps): 17 s on 4 vCPUs (AMD EPYC).", "r²SCAN single point with band energies (6 atoms, 400 k-points, bands at 235 k-points): 21 s on 4 vCPUs (AMD EPYC).", "Together these used 17 vCPU-minutes."]}}